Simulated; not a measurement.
{"property": "core-level binding energies and their shifts (XPS)", "surface": "hydroxylated monoclinic ZrO₂(-111), with 4.5 bridging OH per nm²", "species": "MeOH (methanol), adsorbed whole. Its O is bonded to 1 Zr of the surface. It donates 1 hydrogen bond. Within the slab 1 Zr–O bond opened.", "structure_from": "r²SCAN+rVV10 in our DFT code relaxed it, after a search with a learned potential. It's the lowest structure found in which the adsorbate stays whole, and its reactions, which may lead lower, weren't searched for. In that functional it lies at -1.35 eV from the clean slab and the free adsorbate.", "series": ["Core levels after adsorption of water and the alcohols, ROH, on hydroxylated monoclinic ZrO₂(-111), with 4.5 bridging OH per nm², changing the group R", "Core levels after adsorption of MeOH on hydroxylated crystalline oxides, changing the oxide", "Core levels after adsorption of MeOH on monoclinic ZrO₂(-111), changing how the surface is ended"], "slab": "The slab was cut from the bulk crystal, with 3 trilayers, of which the lowest is held. Water was split on it, at places that were sought with the learned potential PET-MAD and ranked in r²SCAN+rVV10. Its back has the same ending, which is held too. Here its cell has 16 H, 79 O, 36 Zr and C in all, on 1.33 nm², which makes 0.75 of the added species per nm². Every OH bridges two Zr, whereas half of those on the like face of HfO₂ are terminal, so the two differ in their sites as well as their cation.", "definition": "A binding energy is the energy that takes one electron out of that atom's core shell, with the other electrons relaxed and the nuclei held, as in the main line of an X-ray photoelectron spectrum (XPS). It counts from the clean face's vacuum level, with the substrate's own lines held where they are on the clean face, as spectra are aligned in practice. A measured spectrum counts from the sample's Fermi level, and so lies several eV lower, so it's the distances between the lines here, the substrate's included, that compare with one. A shift is this line less the other, so that a positive one is a higher binding energy. Its initial-state part is the change in the depth of the shell's Kohn–Sham level without a hole, and its final-state part is the rest, which is negative where the hole is better screened. Satellites, multiplets and vibrations are left out.", "method": "Plane-wave PAW DFT in VASP 6.6.1, in r²SCAN, HSE06 and PBEsol, all on that one structure, with a cutoff of 450 eV, real-space projectors, Gaussian smearing of 0.05 eV, the Γ point, and the Coulomb kernel cut off across the vacuum. The PAW files are H, O, Zr_sv and C. Each energy is the difference of two self-consistent total energies, with and without the hole (ΔSCF). The hole is spherical and has no spin, and the rest of the core is frozen. The runs have no spin. The electron leaves the slab. Our own classical correction turns the thin slab, with a hole in every cell, into a thick solid with one hole. It treats the hole as a charge in a layered dielectric (after Komsa and Pasquarello, Phys. Rev. Lett. 110, 095505, 2013), whose permittivity is the slab's own answer to a field in r²SCAN. With a hole the bands' fillings are held, with few or no empty bands, so VASP's warnings of too few bands and of their order are expected. The energy is minimised until a step gains under 3 meV, or for at most 16 steps (twice, if those still gain over 30), in PBEsol from the ground state's orbitals, and then in each other functional from the last one's. That aims at the state which grows out of the ground state, though where the hole pulls an empty level down, electrons can drift into it. Charges are Bader's, from critic2, and count the hole's own. They're only a rough guide to a shift, since a hole makes its atom's basin swell, and the border between two atoms of one element moves easily. So a species' gain of Bader electrons overstates what the hole draws from the slab, most of all where its atom is bonded to the surface. A bond here is a distance within about 0.4 Å of the sum of two covalent radii.", "scale": "The calculation gives only differences, so each functional is made to match one measured line of each element, which no shift depends on: O 1s at 539.9 eV in H2O gas (as given by Ozaki et al., 2016); C 1s at 290.84 eV in CH4 gas (as given by Wang and Chong, 2025); Zr 3d5/2 at 178.8 eV from the Fermi level in zirconium (as given by the X-Ray Data Booklet), with HSE06 made to match r²SCAN on ZrCl4 gas instead. ", "known_errors": "Our lab check was on OH, water and small molecules on oxides, half of them on TiO₂. r²SCAN missed 14 measured shifts between two lines of one element in one sample by 0.30 eV on average, or 11% of their mean size (HSE06 by 0.31 eV and PBEsol by 0.29 eV), and by 1.1 at most, and had the right sign in 14 of the 14 of 0.2 eV or more. It missed 4 distances between lines of unlike elements by 0.34 eV on average, or 0.16% (HSE06 by 0.26 eV and PBEsol by 0.53 eV), and by 0.5 at most. That met our own marks. It had no case like this one, with such a species on this sort of substrate, so these values' errors may be larger. A transition metal's own line in a compound is less sure: r²SCAN missed 6 measured shifts of Ti, Cr, Fe and Co between gases by 0.45 eV on average, or 18% (HSE06 by 0.30 eV). The scale of Zr is set in a metallic crystal, and carries over to other materials less well. On such scales r²SCAN's binding energies of gases were off from measurements by -0.1 to +0.1 eV for Sn, -1.2 to -0.3 eV for Ti, -1.1 to -0.3 eV for Cr, +0.3 to +0.4 eV for Fe and +0.2 to +0.9 eV for Co (at most 0.3%), and no other element was tested. A distance between such a line and another element's has that error too, and shifts between like compounds should be surer. On the molecules by which we chose the PAW files, r²SCAN's shifts differed on average from those of all-electron PySCF, whose whole core relaxes, by 0.03 eV for O (2%; 8 molecules; 0.05 eV in the final-state part alone), 0.05 eV for C (1%; 10 molecules; 0.03 eV in the final-state part alone) and 0.05 eV for Zr (2%; 4 molecules; 0.05 eV in the final-state part alone). In tests on a few insulators and semiconductors, a line moved by 0.03 eV on average and 0.16 at most with the holes twice as far apart, at the same coverage (21 holes, in PBEsol); by 0.03 eV on average and 0.10 at most with a thicker slab (9 holes, in PBEsol); by 0.01 eV on average and 0.08 at most with a finer k-mesh (15 holes, in PBEsol); by 0.03 eV on average and 0.13 at most with a cutoff of 600 eV and exact projectors (9 holes, in r²SCAN). Between our thin slabs of one compound, the distance of the substrate's own lines from each other varies by up to about 0.4 eV (0.7 in SrTiO₃). No shift of a surface species from a free molecule was checked against measurements, and such a one also has the error of the face's vacuum level. The lines are for this coverage, and include the field of the species in the other cells. In three PBEsol tests outside metals, a quarter of the coverage moved a line by 0.14 to 0.37 eV, or 14 to 27% of the species' change to the vacuum level. A line also depends on its structure: bonds 0.02 Å shorter moved one molecule's Hf 4f by 0.22 eV.", "substrate": {"about": "Its own lines are of a hole on one atom near the clean slab's middle, which is only 5 Å under its outermost atoms, moved by their initial-state shifts to the mean of that element's atoms there.", "binding_energy_eV": {"Zr 3d5/2": {"r²SCAN": 186.1, "HSE06": 186.12, "PBEsol": 185.78}, "O 1s": {"r²SCAN": 534.66, "HSE06": 534.63, "PBEsol": 534.83}}, "standard_deviation_of_those_atoms'_levels_in_r²SCAN_eV": {"Zr": 0.05, "O": 0.22}, "electronic_permittivity_in_the_slab's_middle_in_r²SCAN": 4.9, "change_of_the_vacuum_level_from_the_clean_face's_in_r²SCAN_eV": -0.18}, "lines": [{"line": "O 1s", "atom": "O1", "which_is": "O in MeOH, bonded to H and C, and to Zr of the surface", "atoms_like_it_with_itself": 1, "bond_lengths_ang": {"H": [1.06], "C": [1.43], "surface Zr": [2.23]}, "hydrogen_bonds": ["donated to O, 1.45 Å from the H"], "height_over_the_clean_face's_outermost_heavy_atom_ang": 0.5, "binding_energy_eV": {"r²SCAN": 537.35, "HSE06": 537.34, "PBEsol": 537.39}, "shifts": [{"from": "the substrate's own line", "eV": {"r²SCAN": 2.69, "HSE06": 2.71, "PBEsol": 2.56}, "initial-state_part_in_r²SCAN_eV": 1.35, "final-state_part_in_r²SCAN_eV": 1.34}, {"from": "free MeOH's O bonded to H and C", "eV": {"r²SCAN": -1.75, "HSE06": -1.76, "PBEsol": -1.79}, "initial-state_part_in_r²SCAN_eV": 0.66, "final-state_part_in_r²SCAN_eV": -2.41}], "in_r²SCAN": {"bader_charge_without_and_with_the_hole_e": [-1.27, -0.76], "species'_gain_of_bader_electrons_with_the_hole": 0.23, "correction_for_the_hole's_images_already_included_eV": 2.5}}, {"line": "C 1s", "atom": "C2", "which_is": "C in MeOH, bonded to 3 H and O", "atoms_like_it_with_itself": 1, "bond_lengths_ang": {"H": [1.09, 1.09, 1.09], "O": [1.43]}, "height_over_the_clean_face's_outermost_heavy_atom_ang": 1.3, "binding_energy_eV": {"r²SCAN": 291.26, "HSE06": 291.29, "PBEsol": 291.16}, "shifts": [{"from": "free MeOH's C bonded to 3 H and O", "eV": {"r²SCAN": -1.24, "HSE06": -1.23, "PBEsol": -1.32}, "initial-state_part_in_r²SCAN_eV": 0.38, "final-state_part_in_r²SCAN_eV": -1.62}], "in_r²SCAN": {"bader_charge_without_and_with_the_hole_e": [0.45, -0.61], "species'_gain_of_bader_electrons_with_the_hole": 0.17, "correction_for_the_hole's_images_already_included_eV": 2.62}}, {"line": "Zr 3d5/2", "atom": "Zr3", "which_is": "surface Zr bonded to 6 O, and to O of the species", "atoms_like_it_with_itself": 1, "bond_lengths_ang": {"O": [2.08, 2.12, 2.15, 2.16, 2.19, 2.24], "species O": [2.23]}, "height_over_the_clean_face's_outermost_heavy_atom_ang": -1.7, "binding_energy_eV": {"r²SCAN": 186.15, "HSE06": 186.19, "PBEsol": 185.83}, "shifts": [{"from": "the substrate's own line", "eV": {"r²SCAN": 0.05, "HSE06": 0.07, "PBEsol": 0.05}, "initial-state_part_in_r²SCAN_eV": -0.04, "final-state_part_in_r²SCAN_eV": 0.09}], "in_r²SCAN": {"bader_charge_without_and_with_the_hole_e": [2.65, 2.69], "correction_for_the_hole's_images_already_included_eV": 2.2}}, {"line": "O 1s", "atom": "O4", "which_is": "surface O bonded to H and Zr", "atoms_like_it_with_itself": 1, "bond_lengths_ang": {"H": [0.96], "Zr": [2.13]}, "hydrogen_bonds": ["accepted from O, 1.45 Å from the H"], "height_over_the_clean_face's_outermost_heavy_atom_ang": 0.8, "binding_energy_eV": {"r²SCAN": 535.88, "HSE06": 535.84, "PBEsol": 535.96}, "shifts": [{"from": "the substrate's own line", "eV": {"r²SCAN": 1.22, "HSE06": 1.21, "PBEsol": 1.13}, "initial-state_part_in_r²SCAN_eV": -0.05, "final-state_part_in_r²SCAN_eV": 1.27}], "in_r²SCAN": {"bader_charge_without_and_with_the_hole_e": [-1.28, -0.78], "correction_for_the_hole's_images_already_included_eV": 2.48}}], "agreement_of_the_functionals": {"shifts_whose_sign_they_agree_on": 4, "shifts_whose_sign_they_disagree_on": 0, "other_shifts_within_0.1_eV_of_zero_in_one_or_more": 1, "their_mean_span": "0.08 eV, or 6% of the shifts' mean size"}, "clean_face's_top_atoms'_binding_energies_in_r²SCAN_eV": ["O bonded to H and 2 Zr, 0.0 Å deep: 535.68", "O bonded to H and 2 Zr, 0.3 Å deep: 536.22", "Zr bonded to 7 O, 1.2 Å deep: 186.55", "O bonded to 3 Zr, 1.2 Å deep: 534.07", "Zr bonded to 6 O, 1.7 Å deep: 185.88", "O bonded to 4 Zr, 2.6 Å deep: 534.58", "Zr bonded to 7 O, 2.0 Å deep: 186.24", "O bonded to 3 Zr, 1.8 Å deep: 534.34", "O bonded to 3 Zr, 2.8 Å deep: 534.17"], "structure": {"about": "In Å, with z along the outward normal. The atoms with lines are numbered, and the rest of the species and the slab's nearest atoms follow.", "cell_ang": [[11.97, 0.0, 0.0], [-4.981, 11.115, 0.0], [0.0, 0.0, 23.0]], "atoms": ["O1 0.00 0.00 0.00", "C2 -0.98 0.63 0.82", "Zr3 -0.11 -0.33 -2.20", "O4 2.25 1.03 0.33", "H -0.68 0.56 1.87", "H -1.13 1.67 0.54", "H -1.92 0.09 0.70", "H 0.96 0.38 0.23", "H 2.09 1.91 0.71", "O -2.05 -0.91 -1.77", "O 0.25 -2.31 -2.84", "Zr 2.89 1.26 -1.69", "O 1.91 -0.80 -1.61", "O -1.24 1.51 -2.13", "O 1.13 1.29 -2.99", "O -0.53 -0.36 -4.40", "H 4.52 0.02 0.10", "O -1.14 3.95 -0.72", "O 1.78 3.15 -1.36", "O 4.64 0.25 -0.82", "H -0.63 4.59 -0.22", "H -1.26 -2.84 -0.24", "Zr -3.25 0.91 -2.13", "O -4.50 -0.59 -1.38", "Zr 0.59 -2.20 -4.93", "O 4.31 2.87 -1.71", "Zr -0.01 3.13 -2.45", "Zr 2.40 -2.75 -2.11", "Zr 0.79 1.20 -5.22", "O 1.91 -0.62 -5.06", "O -3.65 2.88 -1.71"]}, "run_times": ["the ground state of a slab in VASP, in PBEsol and then r²SCAN and then HSE06, with its answer to a field (132 atoms): 2,604 s on 16 vCPUs (AMD EPYC).", "a core hole of a slab in VASP, in PBEsol and then r²SCAN and then HSE06, 4 runs (132 atoms): 1,693 to 2,561 s each on 16 vCPUs (AMD EPYC, Intel Xeon)."]}